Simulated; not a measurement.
{"formula": "Sr5InGa4", "space_group": "P4/mmm", "property": "Bader charges", "method": {"name": "r²SCAN, with Bader's analysis of the density", "program": "our DFT code", "known_error": "In our tests on over 100 crystals, our DFT code's and VASP's mean charges of an element differed by 0.01 e in the median, and by about 0.3 e at most, in perchlorates, where our DFT code's match a calculation with all the electrons."}, "notes": ["A Bader charge is not an oxidation state: in a salt it's usually smaller, and in an alloy it also counts how the atoms share the space.", "Our own script averages the atoms' charges, and gives any maximum of the density on a bond between two like atoms of a non-metal or metalloid to those atoms.", "Electrons between the atoms, as in an electride, count as an atom's unless the density has a maximum there."], "caution": "The crystal's structure or ground state is in some doubt; see the notes after the results.", "values": {"mean_charges_e": {"Sr": 1.28, "In": -1.22, "Ga": -1.29}, "mean_basin_volumes_Å3": {"Sr": 21.3, "In": 43.2, "Ga": 38.3}}, "structure": {"cell": {"a": 3.921, "c": 19.713}, "sites": [["Sr", "1a", 0, 0, 0], ["Sr", "2g", 0, 0, 0.1965], ["Sr", "2g", 0, 0, 0.392], ["In", "1d", 0.5, 0.5, 0.5], ["Ga", "2h", 0.5, 0.5, 0.0986], ["Ga", "2h", 0.5, 0.5, 0.2945]], "relaxed_in": "r²SCAN", "starting_structure": "a calculated one from the Alexandria database"}, "ground_state": {"method": "r²SCAN", "program": "our DFT code", "energy_above_hull_meV_per_atom": 92, "magnetic_order": "antiferromagnetic"}, "notes_on_the_results": {"notes": ["The remaining notes are on the crystal's structure and ground state.", "Only some starts reach its moments, and DFT often gives such a metal moments that the real one lacks, so this one's may not be real."]}, "run_times": {"this_property": ["Our DFT code, r²SCAN single point with Bader charges, 2 runs (20 atoms, 200 k-points, spin-polarised): 2.1 to 2.7 min each on 16 vCPUs (AMD EPYC)."]}}